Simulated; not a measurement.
{"formula": "BP", "space_group": "F-43m", "property": "surface energy and band edges", "of": {"face": "(1 1 1)", "terminations": ["P, with B at 0.65 Å beneath it as cut", "B, with P at 0.66 Å beneath it as cut"]}, "method": {"name": "r²SCAN on a slab", "program": "dft"}, "notes": ["The cut breaks 11.2 B–P (1.96 Å) bonds per nm², for the two new faces together.", "The slab's two sides differ, so its energy and stress are their means, and any pair of numbers is in the order of the terminations.", "The slab is bare and stoichiometric. A learned potential (PET-OMat) chose its cut.", "The remaining notes are on the crystal's structure and ground state.", "The gap in r²SCAN is typically 20 to 30% too narrow, by our tests."], "caution": "Some of these results are doubtful; see the notes after them.", "structure": {"cell": {"a": 4.537}, "sites": [["B", "4a", 0, 0, 0], ["P", "4c", 0.25, 0.25, 0.25]], "relaxed_in": "r²SCAN", "starting_structure": "a measured one from the Crystallography Open Database", "slab": {"atoms": 16, "thickness_A": 21.0, "surface_cell": {"a": 3.21, "b": 3.21, "gamma": 120.0}}}, "values": {"mean_surface_energy_J_per_m2": null, "ionisation_energy_eV": null, "electron_affinity_eV": null}, "ground_state": {"method": "r²SCAN", "program": "dft", "energy_above_hull_meV_per_atom": 0, "magnetic_order": "none"}, "notes_on_the_results": {"notes": ["As cut, the slab has an electric field inside, from a polar cut or from charge that passes between its sides, and it wasn't relaxed. Another termination of this face needn't have one. Such a field tilts a slab's levels, and makes its energy depend on its thickness. So its figures are unreliable, and none is given as a value."], "on_the_method": {"known_error": "None applies, since it gives no value."}}, "run_times": {"this_property": ["The learned potential PET-OMat, screening and relaxations of candidate slabs, 4 runs (at most 128 atoms): from 31 s (1 face) to 93 s (7 faces) on 16 vCPUs, summing to 3.4 min.", "r²SCAN relaxation in a fixed cell (20 atoms, 20 k-points, cell with vacuum, 4 steps): 30 s on 4 vCPUs (AMD EPYC).", "r²SCAN relaxation in a fixed cell, 4 runs (cell with vacuum): from 28 s (28 atoms, 35 k-points, 4 steps) to 98 s (40 atoms, 64 k-points, 3 steps) on 16 vCPUs, summing to 4.1 min.", "r²SCAN single point, 12 runs: from 1 s (2 atoms, 490 k-points) to 33 s (4 atoms, 4,176 k-points) on 4 vCPUs, summing to 3.4 min.", "r²SCAN single point, 8 runs: from 18 s (28 atoms, 63 k-points, cell with vacuum) to 3.6 min (60 atoms, 90 k-points, cell with vacuum) on 16 vCPUs, summing to 8.0 min.", "r²SCAN single point with band energies, 2 runs (cell with vacuum): 41 s (28 atoms, 63 k-points, bands at 37 k-points) and 2.4 min (40 atoms, 144 k-points, bands at 28 k-points) on 16 vCPUs (AMD EPYC).", "r²SCAN single point with band energies, 2 runs (2 atoms, bands at 1 k-point): 1 s (9×9×9 k-mesh) and 1 s (7×7×7 k-mesh) on 4 vCPUs (AMD EPYC).", "HSE06 single point with band energies (2 atoms, 9×9×9 k-mesh, bands at 2 k-points): 5 s on 16 vCPUs (Intel Xeon).", "HSE06 single point, 2 runs (cell with vacuum): 46 s (20 atoms, 20 k-points) and 2.5 min (28 atoms, 25 k-points) on 16 vCPUs.", "Together these used 6.1 vCPU-hours.", "These runs were for 5 cuts of its faces together."]}}